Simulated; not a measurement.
{"formula": "K3YPu2Se6", "space_group": "C2/m", "property": "orbital make-up of the electronic states", "method": {"name": "r²SCAN+rVV10, with Löwdin's projections of the states", "program": "our DFT code", "known_error": "In our tests on 61 crystals, our DFT code and VASP agreed within 0.05 eV on a centre and 1 point on a share nine times in ten, but another choice of orbitals often changes a share by 10 to 60% of itself, and typically moves a centre by 0.1 eV, or by 0.3 for an early metal's d and 0.7 for a metal's p."}, "notes": ["Our DFT code projects the states on free atoms' orbitals, made orthogonal by Löwdin's method, and our own script averages over energy, so counts and shares are approximate.", "A shell's centre is the mean energy of the middle 80% of its filled states, over all its element's atoms, and its marks are the means around their 10% and 90% points. Its count includes its share of the bonds, so a formally empty shell has one too.", "Energies are from the valence-band top, and states are counted down to −12 eV, or −17 for K 3p, Y 4d, Pu 6d and Se 4p. A shell may have gaps between its marks, so its centre is a mean and needn't be a level. Weight in a distant band can pull a mark far out, and the centre too.", "In reality the 5f states of Pu are much changed by spin–orbit coupling and by correlation, which are left out, so their figures are only a rough guide.", "The shares of the highest filled and the lowest empty state are means over any states that are degenerate with them. Those within 0.3 eV can differ, since a flatter band nearby can outweigh that state.", "The rest of the states lies in shells that aren't named, such as most elements' outer s, or in no orbital, as between the atoms. Most metals' empty p shells aren't projected on, so their neighbours' counts and shares take in part of that weight.", "The d shells of Y and Pu are wide enough to take in part of the neighbours' states, so their weight in the filled states can be too high.", "These states are calculated without spin–orbit coupling, which would split Se 4p.", "The remaining notes are on the crystal's structure and ground state.", "A partly filled 5f shell has several states in r²SCAN, and a calculation can end in one that is up to 0.1 eV per atom above the lowest, with another gap and another ranking of the magnetic orders.", "r²SCAN puts the filled 5f levels of plutonium too high and the empty ones too low, so the real gap may be much wider than r²SCAN's.", "With spin–orbit coupling a gap in r²SCAN+rVV10 is usually too narrow, so it needn't be nearer the real one than the gap without.", "r²SCAN+rVV10 can choose the wrong magnetic order, or give one to a crystal that really has none."], "caution": "The crystal's structure or ground state is in some doubt; see the notes after the results.", "structure": {"cell": {"a": 7.375, "b": 12.78, "c": 7.912, "beta": 108.07}, "sites": [["K", "2a", 0, 0, 0], ["K", "4g", 0, 0.3323, 0], ["Y", "2d", 0, 0.5, 0.5], ["Pu", "4h", 0, 0.1666, 0.5], ["Se", "4i", 0.2417, 0, 0.7095], ["Se", "8j", 0.2339, 0.336, 0.7094]], "relaxed_in": "r²SCAN+rVV10", "starting_structure": "a calculated one from the Alexandria database"}, "values": {"filled_shells": {"K 3p": {"electrons_per_atom": 6.0, "centre_eV": -13.96, "lower_mark_eV": -14.1, "upper_mark_eV": -13.7}, "Y 4d": {"electrons_per_atom": 1.7, "centre_eV": null, "lower_mark_eV": null, "upper_mark_eV": -1.8}, "Pu 6d": {"electrons_per_atom": 2.0, "centre_eV": null, "lower_mark_eV": null, "upper_mark_eV": -2.0}, "Pu 5f": {"electrons_per_atom": 5.3, "centre_eV": -0.6, "lower_mark_eV": -1.9, "upper_mark_eV": 0.0}, "Se 4p": {"electrons_per_atom": 4.8, "centre_eV": -2.37, "lower_mark_eV": -3.4, "upper_mark_eV": -1.5}}, "shares_within_0.3_eV_of_the_valence_band_top_percent": {"Pu 5f": 91, "Se 4p": 6, "Pu 6d": 1, "Y 4d": 1, "the rest": 1}, "shares_within_0.3_eV_of_the_conduction_band_bottom_percent": {"Pu 5f": 88, "Se 4p": 7, "Pu 6d": 2, "Y 4d": 2, "the rest": 2}, "shares_of_the_highest_filled_state_percent": {"Pu 5f": 98, "Se 4p": 2}, "shares_of_the_lowest_empty_state_percent": {"Pu 5f": 94, "Se 4p": 3, "Pu 6d": 1, "the rest": 1}}, "ground_state": {"method": "r²SCAN+rVV10", "program": "our DFT code", "energy_above_hull_meV_per_atom": 1, "magnetic_order": "antiferromagnetic"}, "notes_on_the_results": {"notes": ["Part of Y 4d lies far down, among the s bands, which pull its lower mark down to −10.7 eV, and can pull its centre too, which comes out at −3.25 eV, so neither is given as a value.", "Part of Pu 6d lies far down, among the s bands, which pull its lower mark down to −12.4 eV, and can pull its centre too, which comes out at −4.31 eV, so neither is given as a value.", "The highest energy at which K 3p holds most of the states is −13.83 eV, and the next band begins 0.80 eV above that.", "The remaining notes are on the crystal's structure and ground state.", "The ground state's moments on plutonium are the spins alone, without the orbital moments that spin–orbit coupling brings. The real moments on plutonium, and their order, may be quite different, or they may vanish.", "In its magnetic order, a distortion shifts atoms by up to 0.01 Å, which is averaged out in the structure that is given.", "The ground state's band edges weren't searched for again with spin–orbit coupling, so its gap with that may be too wide."]}, "run_times": {"this_property": ["Our DFT code, r²SCAN+rVV10 single point with density of states (48 atoms, 3×3×3 k-mesh, 6×6×6 k-mesh for the density of states, spin-polarised): 20 min on 16 vCPUs (Intel Xeon)."]}}